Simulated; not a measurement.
{"formula": "ScHf5N3", "space_group": "C2/m", "property": "Bader charges", "method": {"name": "r²SCAN, with Bader's analysis of the density", "program": "our DFT code", "known_error": "In our tests on over 100 crystals, our DFT code's and VASP's mean charges of an element differed by 0.01 e in the median, and by about 0.3 e at most, in perchlorates, where our DFT code's match a calculation with all the electrons."}, "notes": ["Sites are numbered by element in the order of the structure's list, and are given only where an element's atoms differ by 0.05 e or more.", "A Bader charge is not an oxidation state: in a salt it's usually smaller, and in an alloy it also counts how the atoms share the space.", "Our own script averages the atoms' charges, and gives any maximum of the density on a bond between two like atoms of a non-metal or metalloid to those atoms.", "Electrons between the atoms, as in an electride, count as an atom's unless the density has a maximum there.", "The values leave out spin–orbit coupling."], "structure": {"cell": {"a": 9.977, "b": 7.504, "c": 8.219, "beta": 115.92}, "sites": [["Sc", "4i", 0.1009, 0, 0.3038], ["Hf", "4g", 0, 0.2947, 0], ["Hf", "4i", 0.2381, 0, 0.0332], ["Hf", "4i", 0.4328, 0, 0.6371], ["Hf", "8j", 0.1644, 0.2042, 0.6638], ["N", "2a", 0, 0, 0], ["N", "2c", 0, 0, 0.5], ["N", "4i", 0.3328, 0, 0.8314], ["N", "4i", 0.3334, 0, 0.3338]], "relaxed_in": "r²SCAN", "starting_structure": "a calculated one from the Alexandria database"}, "values": {"mean_charges_e": {"Sc": 1.49, "Hf": 0.92, "N": -2.04}, "charges_of_unlike_sites_e": {"Hf1": 0.93, "Hf2": 0.97, "Hf3": 0.81, "Hf4": 0.95, "N1": -2.01, "N2": -2.02, "N3": -2.08, "N4": -2.01}, "mean_basin_volumes_Å3": {"Sc": 10.8, "Hf": 18.1, "N": 12.3}}, "ground_state": {"method": "r²SCAN", "program": "our DFT code", "energy_above_hull_meV_per_atom": 75, "magnetic_order": "none"}, "run_times": {"this_property": ["Our DFT code, r²SCAN single point with Bader charges (18 atoms, 320 k-points): 37 s on 16 vCPUs (AMD EPYC)."]}}